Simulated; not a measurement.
{"formula": "C10H10Br4", "space_group": "P2_1/c", "property": "spin–orbit splittings at the band edges", "method": {"name": "r²SCAN with spin–orbit coupling", "program": "dft", "known_error": "In our tests on 11 semiconductors with no atom heavier than tellurium, r²SCAN's split-off energies were typically 5% under the measured ones (in Carrier and Wei, arXiv:cond-mat/0403409), while its gaps are usually too narrow, and its spin splittings have had only one test against measurement (Sakano et al., arXiv:1205.3005)."}, "notes": ["The bands, and so the gap, were made self-consistent with spin–orbit coupling, with no atom moved.", "The crystal has an inversion, which with time reversal keeps every level twofold, so no band's spins are split.", "Coordinates of k are in the reciprocal axes of the conventional cell.", "The remaining notes are on the crystal's structure and ground state.", "In a crystal of molecules, the gap in r²SCAN+rVV10 was typically 35 to 45% narrower than by G₀W₀ in our tests."], "values": {"r²SCAN_gap_without_the_coupling_eV": 3.09, "r²SCAN_gap_with_the_coupling_eV": 3.06, "valence_top_at": "zone-boundary point k = (0, 0.5, 0.5)", "conduction_bottom_at": "zone-boundary point k = (0.5, 0, 0)", "valence_spin_splitting_meV": 0, "valence_spin_splitting_coefficient_α_eV_Å": 0, "conduction_spin_splitting_meV": 0, "conduction_spin_splitting_coefficient_α_eV_Å": 0}, "structure": {"cell": {"a": 6.783, "b": 9.87, "c": 9.023, "beta": 103.27}, "sites": [["C", "4e", 0.0501, 0.0891, 0.1251], ["C", "4e", 0.1139, 0.1822, 0.2564], ["C", "4e", 0.1471, 0.589, 0.4679], ["C", "4e", 0.1921, 0.5007, 0.5915], ["C", "4e", 0.3117, 0.675, 0.4359], ["H", "4e", -0.0087, 0.232, 0.2939], ["H", "4e", 0.2181, 0.1351, 0.3521], ["H", "4e", 0.3116, 0.6837, 0.3158], ["H", "4e", 0.3443, 0.5006, 0.6636], ["H", "4e", 0.4601, 0.6438, 0.5007], ["Br", "4e", 0.2768, 0.1656, 0.6998], ["Br", "4e", 0.2877, 0.6344, 0.0023]], "relaxed_in": "r²SCAN+rVV10", "starting_structure": "a measured one from the Crystallography Open Database"}, "ground_state": {"method": "r²SCAN+rVV10", "program": "dft", "energy_above_hull_meV_per_atom": 103, "magnetic_order": "none"}, "notes_on_the_results": {"notes": ["Without the coupling, neither edge is a threefold level that lies clear of the other bands, so no split-off energy is given."]}, "run_times": {"this_property": ["r²SCAN single point, 2 runs (48 atoms): 7 s (20 k-points) and 38 s (72 k-points) on 16 vCPUs.", "r²SCAN single point with band energies, 2 runs (48 atoms, 20 k-points): 10 s (bands at 21 k-points) and 14 s (bands at 76 k-points) on 16 vCPUs (AMD EPYC).", "r²SCAN+SOC single point with band energies (48 atoms, 20 k-points, with a search for the band edges over many further k-points): 30 s on 16 vCPUs (Intel Xeon).", "Together these used 26 vCPU-minutes."]}}